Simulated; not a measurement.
{"formula": "Rb3Sb2Br9", "space_group": "P-3m1", "property": "cell", "units": {"volume": "Å³ per atom", "a": "Å", "c": "Å"}, "notes": ["A calculated cell leaves out zero-point and thermal expansion, unless its method names them.", "The starting structure is a calculated one from the Materials Project, with 14 atoms in the primitive cell.", "A method without structure_from relaxed the crystal itself. Its time sums all of its runs on this crystal, with any search of magnetic orders. A method with structure_from starts from that ground state, whose runs its time leaves out, and so does one with relaxed_again_from, which then relaxes the crystal by its own method. Runs on elements and free atoms, which many crystals share, are mostly left out too. Machines differ, so like runs' times can differ severalfold. K-points are counted before symmetry."], "calculated": {"the local density approximation": [{"method": "LDA", "program": "our DFT code", "values": {"volume": 33.07, "a": 7.535, "c": 9.415}, "vCPU_hours": 0.11, "longest_run": "Our DFT code, LDA single point with band energies (14 atoms, 18 k-points, bands at 35 k-points): 19 s on 4 vCPUs (Intel Xeon)"}], "GGAs": [{"method": "AM05", "program": "VASP 6.6.1", "values": {"volume": 38.38, "a": 7.981, "c": 9.74}}, {"method": "BLYP", "program": "our DFT code", "values": {"volume": 42.99, "a": 8.283, "c": 10.131}, "vCPU_hours": 0.13, "longest_run": "Our DFT code, BLYP relaxation (14 atoms, 18 k-points, 11 steps): 43 s on 4 vCPUs (Intel Xeon)"}, {"method": "PBE", "program": "VASP 6.6.1", "values": {"volume": 39.16, "a": 8.024, "c": 9.833}}, {"method": "PBE", "program": "our DFT code", "values": {"volume": 39.23, "a": 8.028, "c": 9.84}, "vCPU_hours": 0.12, "longest_run": "Our DFT code, PBE relaxation (14 atoms, 18 k-points, 9 steps): 31 s on 4 vCPUs (Intel Xeon)"}, {"method": "PBEsol", "program": "our DFT code", "values": {"volume": 35.8, "a": 7.764, "c": 9.599}, "vCPU_hours": 0.12, "longest_run": "Our DFT code, PBEsol single point with band energies (14 atoms, 18 k-points, bands at 44 k-points): 28 s on 4 vCPUs (Intel Xeon)"}, {"method": "PBEsol", "program": "VASP 6.6.1", "values": {"volume": 35.71, "a": 7.759, "c": 9.589}}, {"method": "revPBE", "program": "our DFT code", "values": {"volume": 43.56, "a": 8.314, "c": 10.187}, "vCPU_hours": 0.13, "longest_run": "Our DFT code, revPBE relaxation (14 atoms, 18 k-points, 10 steps): 44 s on 4 vCPUs (Intel Xeon)"}, {"method": "RPBE", "program": "our DFT code", "values": {"volume": 43.97, "a": 8.347, "c": 10.203}, "vCPU_hours": 0.13, "longest_run": "Our DFT code, RPBE single point with band energies (14 atoms, 18 k-points, bands at 35 k-points): 28 s on 4 vCPUs (Intel Xeon)"}], "GGAs with dispersion forces": [{"method": "BEEF-vdW", "program": "VASP 6.6.1", "values": {"volume": 40.0, "a": 8.064, "c": 9.945}}, {"method": "optB86b-vdW", "program": "VASP 6.6.1", "values": {"volume": 35.73, "a": 7.748, "c": 9.622}}, {"method": "optB88-vdW", "program": "VASP 6.6.1", "values": {"volume": 36.11, "a": 7.774, "c": 9.661}}, {"method": "PBE+D3", "program": "our DFT code", "values": {"volume": 36.21, "a": 7.787, "c": 9.652}, "vCPU_hours": 0.15, "longest_run": "Our DFT code, PBE+D3 relaxation (14 atoms, 18 k-points, 9 steps): 33 s on 4 vCPUs (Intel Xeon)"}, {"method": "rev-vdW-DF2", "program": "VASP 6.6.1", "values": {"volume": 35.98, "a": 7.767, "c": 9.643}}, {"method": "revPBE+D3", "program": "our DFT code", "values": {"volume": 36.7, "a": 7.827, "c": 9.685}, "vCPU_hours": 0.11, "longest_run": "Our DFT code, revPBE+D3 single point with band energies (14 atoms, 18 k-points, bands at 44 k-points): 27 s on 4 vCPUs (Intel Xeon)"}, {"method": "rVV10", "program": "VASP 6.6.1", "values": {"volume": 36.29, "a": 7.778, "c": 9.696}}, {"method": "vdW-DF-cx", "program": "VASP 6.6.1", "values": {"volume": 36.02, "a": 7.778, "c": 9.626}}, {"method": "vdW-DF2", "program": "VASP 6.6.1", "values": {"volume": 39.31, "a": 7.995, "c": 9.944}}, {"method": "vdW-DF3-opt2", "program": "VASP 6.6.1", "values": {"volume": 35.4, "a": 7.72, "c": 9.6}}], "meta-GGAs": [{"method": "LAK", "program": "VASP 6.6.1", "values": {"volume": 37.08, "a": 7.833, "c": 9.77}}, {"method": "MS2", "program": "VASP 6.6.1", "values": {"volume": 37.18, "a": 7.862, "c": 9.723}}, {"method": "revTPSS", "program": "VASP 6.6.1", "values": {"volume": 38.36, "a": 7.974, "c": 9.754}}, {"method": "r²SCAN", "program": "our DFT code", "values": {"volume": 37.16, "a": 7.869, "c": 9.703}, "vCPU_hours": 0.23, "longest_run": "Our DFT code, r²SCAN single point (14 atoms, 18 k-points, spin-polarised): 45 s on 4 vCPUs (Intel Xeon)"}, {"method": "r²SCAN", "program": "VASP 6.6.1", "values": {"volume": 37.12, "a": 7.867, "c": 9.695}}, {"method": "r²SCAN", "program": "ABINIT 10.8.3", "values": {"volume": 37.17, "a": 7.871, "c": 9.7}}, {"method": "r²SCAN+D3", "program": "our DFT code", "values": {"volume": 35.9, "a": 7.766, "c": 9.624}, "vCPU_hours": 0.14, "longest_run": "Our DFT code, r²SCAN+D3 relaxation (14 atoms, 18 k-points, 6 steps): 24 s on 4 vCPUs (Intel Xeon)"}, {"method": "r²SCAN+D4", "program": "our DFT code", "values": {"volume": 36.54, "a": 7.815, "c": 9.671}, "vCPU_hours": 0.14, "longest_run": "Our DFT code, r²SCAN+D4 relaxation (14 atoms, 18 k-points, 6 steps): 25 s on 4 vCPUs (Intel Xeon)"}, {"method": "r²SCAN+rVV10", "program": "our DFT code", "values": {"volume": 35.53, "a": 7.736, "c": 9.597}, "vCPU_hours": 0.26, "longest_run": "Our DFT code, r²SCAN+rVV10 relaxation (14 atoms, 18 k-points, 8 steps): 70 s on 4 vCPUs (Intel Xeon)"}], "hybrid functionals": [{"method": "B3LYP", "program": "our DFT code", "values": {"volume": 41.3, "a": 8.187, "c": 9.96}, "vCPU_hours": 1.3, "longest_run": "Our DFT code, B3LYP relaxation (14 atoms, 18 k-points, 9 steps): 3.8 min on 16 vCPUs (Intel Xeon)"}, {"method": "HSE06", "program": "our DFT code", "values": {"volume": 38.46, "a": 7.986, "c": 9.749}, "vCPU_hours": 0.6, "longest_run": "Our DFT code, r²SCAN single point (14 atoms, 18 k-points, spin-polarised): 45 s on 4 vCPUs (Intel Xeon)"}, {"method": "HSE06", "program": "VASP 6.6.1", "values": {"volume": 38.42, "a": 7.979, "c": 9.757}}, {"method": "HSE06+D3", "program": "our DFT code", "values": {"volume": 34.91, "a": 7.694, "c": 9.534}, "vCPU_hours": 0.47, "longest_run": "Our DFT code, r²SCAN+rVV10 relaxation (14 atoms, 18 k-points, 8 steps): 70 s on 4 vCPUs (Intel Xeon)"}, {"method": "HSEsol", "program": "our DFT code", "values": {"volume": 35.97, "a": 7.792, "c": 9.577}, "vCPU_hours": 1.3, "longest_run": "Our DFT code, HSEsol relaxation (14 atoms, 18 k-points, 7 steps): 3.1 min on 16 vCPUs (AMD EPYC)"}, {"method": "PBE0", "program": "our DFT code", "values": {"volume": 38.47, "a": 7.987, "c": 9.749}, "vCPU_hours": 0.71, "longest_run": "Our DFT code, PBE0 relaxation (14 atoms, 18 k-points, 7 steps): 91 s on 16 vCPUs (Intel Xeon)"}, {"method": "r²SCAN0", "program": "our DFT code", "values": {"volume": 36.99, "a": 7.865, "c": 9.666}, "vCPU_hours": 0.76, "longest_run": "Our DFT code, r²SCAN0 relaxation (14 atoms, 18 k-points, 7 steps): 62 s on 16 vCPUs (AMD EPYC)"}, {"method": "r²SCANh", "program": "our DFT code", "values": {"volume": 37.09, "a": 7.867, "c": 9.687}, "vCPU_hours": 0.43, "longest_run": "Our DFT code, r²SCAN single point (14 atoms, 18 k-points, spin-polarised): 45 s on 4 vCPUs (Intel Xeon)"}]}, "without_a_value": [{"methods": ["SCAN in VASP"], "why": "Our set-up doesn't run it."}, {"methods": ["r²SCAN-L in VASP"], "why": "Our set-up doesn't run it."}, {"methods": ["OFR2 in VASP"], "why": "Our set-up doesn't run it."}]}